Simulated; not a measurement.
{"formula": "Pb2Bi2Te4S", "space_group": "P-3m1", "property": "spin–orbit splittings at the band edges", "method": {"name": "r²SCAN with spin–orbit coupling", "program": "dft", "known_error": "In our tests on 11 semiconductors with no atom heavier than tellurium, r²SCAN's split-off energies were typically 5% under the measured ones (in Carrier and Wei, arXiv:cond-mat/0403409), while its gaps are usually too narrow, and its spin splittings have had only one test against measurement (Sakano et al., arXiv:1205.3005)."}, "notes": ["The bands, and so the gap, were made self-consistent with spin–orbit coupling, with no atom moved.", "The crystal has an inversion, which with time reversal keeps every level twofold, so no band's spins are split.", "Coordinates of k are in the reciprocal axes of the conventional cell.", "The remaining notes are on the crystal's structure and ground state.", "The ground state's two gaps alone don't show whether spin–orbit coupling has inverted the bands.", "Without spin–orbit coupling, the gap in r²SCAN+rVV10 of a compound of Pb, Bi or Po can be far wider than the real one, as it is in PbTe and Bi₂Te₃.", "With spin–orbit coupling a gap in r²SCAN+rVV10 is usually too narrow, unless the bands are inverted, so it needn't be nearer the real one than the gap without."], "caution": "Some of these results are doubtful; see the notes after them.", "values": {"r²SCAN_gap_without_the_coupling_eV": 0.82, "r²SCAN_gap_with_the_coupling_eV": 0.08, "valence_top_at": "near k = (0, 0, 0.33)", "conduction_bottom_at": "Γ", "valence_spin_splitting_meV": 0, "valence_spin_splitting_coefficient_α_eV_Å": 0, "conduction_spin_splitting_meV": 0, "conduction_spin_splitting_coefficient_α_eV_Å": 0}, "structure": {"cell": {"a": 4.394, "c": 17.651}, "sites": [["Pb", "2d", "1/3", "2/3", 0.0914], ["Bi", "2c", 0, 0, 0.3189], ["Te", "2d", "1/3", "2/3", 0.4154], ["Te", "2d", "1/3", "2/3", 0.797], ["S", "1a", 0, 0, 0]], "relaxed_in": "r²SCAN+rVV10", "starting_structure": "a calculated one, made by putting other elements into a structure from the Materials Project or the Crystallography Open Database and relaxing it with the learned potential PET-OMat"}, "ground_state": {"method": "r²SCAN+rVV10", "program": "dft", "energy_above_hull_meV_per_atom": 10, "magnetic_order": "none"}, "notes_on_the_results": {"notes": ["In so narrow a gap the coupling may have inverted the bands, which this calculation doesn't check.", "Without the coupling, neither edge is a threefold level that lies clear of the other bands, so no split-off energy is given."]}, "run_times": {"this_property": ["r²SCAN single point, 2 runs (9 atoms): 4 s (36 k-points) and 13 s (225 k-points) on 4 vCPUs.", "r²SCAN single point with band energies, 2 runs (9 atoms, 98 k-points): 8 s (bands at 25 k-points) and 15 s (bands at 71 k-points) on 4 vCPUs (AMD EPYC 9R45).", "r²SCAN+SOC single point with band energies (9 atoms, 72 k-points, with a search for the band edges over many further k-points): 14 s on 16 vCPUs (Intel Xeon).", "Together these used 6.4 vCPU-minutes."]}}